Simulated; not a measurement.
{"formula": "CuAlCl5", "space_group": "C2/c", "property": "effective masses", "method": {"name": "r²SCAN+rVV10 without spin–orbit coupling or phonons, as the bare bands' conductivity masses, averaged over each edge's carriers at 300 K", "program": "The DFT code and BoltzTraP2 26.3.1", "known_error": "We have no test on magnets or on bands as narrow as its holes', whose masses depend strongly on the functional, and whose real carriers often hop as small polarons."}, "notes": ["A carrier's mass is the harmonic mean over directions.", "The distance to the next band is the least at one k-point, among the states within 0.1 eV of the edge.", "The moments are held in their order, which a real crystal may have lost at 300 K. Another order, even of nearly the same energy, can halve or double a heavy mass.", "Values are capped at 50 mₑ. A heavier mass is only rough, and the interpolation's noise can make it far too light.", "The remaining notes are on the crystal's structure and ground state.", "Without a U, the gap in r²SCAN+rVV10 of a compound with moments on an open d shell can be several times too narrow.", "r²SCAN+rVV10 can choose the wrong magnetic order, or give one to a crystal that really has none."], "caution": "Some of these results are doubtful; see the notes after them.", "values": {"electron_mass_mₑ": 2.7, "electron_masses_by_direction_mₑ": {"at 8° from the normal to the bc plane": 1.3, "at 8° from c": 3.1, "along b": "over 50"}, "electron_density_of_states_mass_mₑ": 6.8, "effective_density_of_conduction_states_at_300_K_per_cm3": 4.5e+20, "distance_to_the_next_conduction_band_of_its_spin_eV": 0.0, "hole_mass_mₑ": 3.7, "hole_masses_by_direction_mₑ": {"along c": 2.6, "along b": 4.0, "normal to the bc plane": 5.5}, "hole_density_of_states_mass_mₑ": 4.4, "effective_density_of_valence_states_at_300_K_per_cm3": 2.3e+20, "distance_to_the_next_valence_band_of_its_spin_eV": 0.0}, "structure": {"cell": {"a": 8.866, "b": 10.078, "c": 8.743, "beta": 119.27}, "sites": [["Cu", "4a", 0, 0, 0], ["Al", "4e", 0, 0.3873, 0.25], ["Cl", "4e", 0, 0.9303, 0.25], ["Cl", "8f", 0.0205, 0.2735, 0.4623], ["Cl", "8f", 0.2052, 0.4629, 0.8435]], "relaxed_in": "r²SCAN+rVV10", "starting_structure": "a calculated one from the Alexandria database"}, "ground_state": {"method": "r²SCAN+rVV10", "program": "dft", "energy_above_hull_meV_per_atom": 89, "magnetic_order": "antiferromagnetic"}, "notes_on_the_results": {"notes": ["Electrons: 1.28 mₑ at 8° from the normal to the bc plane, 3.07 at 8° from c and 81 along b, with a harmonic mean of 2.68. Their density-of-states mass, with all bands and valleys, is 6.82 mₑ. At the edge's own wavevector, the next band of its spin lies 0.04 eV higher. Among the states within 0.1 eV of the edge, that vertical distance falls to zero.", "The gap of these bands, 0.94 eV, is well under HSE06's, 2.44, but HSE06 can overstate the gaps of such compounds, so either may be the nearer.", "The magnetic cell is twice as large as the crystal's primitive cell. That folds the bands, so the next band can be the same one, brought from another wavevector.", "The remaining notes are on the crystal's structure and ground state.", "The crystal's strongest bonds, judged by their lengths, formed layers before its relaxation, and now form a three-dimensional network."]}, "run_times": {"this_property": ["r²SCAN+rVV10 single point with band energies, 8 runs (28 atoms, 60 k-points, spin-polarised): from 13 s (bands at 1 k-point) to 86 s (bands at 259 k-points) on 16 vCPUs (AMD EPYC), summing to 7.0 min.", "BoltzTraP2, band interpolation and Boltzmann transport (28 atoms, 20 bands, 435 irreducible k-points): 7 s on 4 vCPUs (AMD EPYC).", "Together these used 1.9 vCPU-hours."]}}